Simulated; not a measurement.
{"formula": "Mo2O4(P2O7)", "space_group": "Pnma", "property": "point defect", "of": {"defect": "O vacancy", "site": ["O", "4c", 0.046, 0.25, 0.0758]}, "method": {"name": "DD-RSH-CAM supercell at one k-point, with the atoms held where r²SCAN left them after a search in PBEsol, and corrected for its size, with a higher spin's energy counted from its closed shell's by a second code", "program": "VASP 6.6.1, with our DFT code for the band gap and the permittivities, our DFT code for the energy of a higher spin against its closed shell, and pydefect 0.10.1 for the correction", "known_error": "Seven anion vacancies' levels were 0.2 eV from measured ones on average. None of those checks against measurement had a state whose energy was counted from its closed shell's by a second code, as one is here."}, "notes": ["Charges from +2 to 0 were calculated, in a supercell of 120 atoms whose images lie 12.4 Å apart. There, at one mean-value k-point, away from Γ, VASP relaxed seven defect structures with PBEsol, and then, with r²SCAN, the best at each charge that the defect held. A relaxation stops, often at its first step in the second functional, once it is predicted to gain under 4 meV more in the first or 8 meV in the second, and that gain is counted. One that runs out of steps may have up to 50 meV left. The size correction (after Kumagai and Oba) uses a static permittivity of 5.9 to 10.5 by axis. Of three sites it is on the one that is lowest at a charge of +2, by 1.06 and 3.64 eV in PBEsol. Its other charges were started only there, and on another site its levels may differ. Of the nine sites that O has, only three were calculated.", "VASP then ran DD-RSH-CAM on three of the defect's structures and on the perfect cell, with the atoms held. Those are the states that were stable in r²SCAN or might become so, and the hybrid hasn't tested any other charge. The valence-band top is the perfect cell's highest level, moved by r²SCAN's step from its k-point to the true top, and the gap of 6.2 eV is DD-RSH-CAM's by our DFT code. DD-RSH-CAM's share of exact exchange falls from 100% at short range to 31% at long range, which is the inverse of the crystal's electronic permittivity, and is half way between at 0.4 Å. Where a band edge is made of d levels whose shell isn't full, DD-RSH-CAM's gap can be far too wide: by 1 to 3 eV in the monoxides from MnO to NiO (Liu et al., 2020, J. Phys.: Condens. Matter 32, 015502). In our tests it is 0.7 eV too wide in TiO₂, whose shell is empty, and in LiCoO₂, whose cobalt has no moment, it is 6.5 eV where HSE06 gives 4.2.", "The remaining notes are on the crystal's structure and ground state.", "A real form can lie above another if it is made at high pressure or temperature. DFT can also misrank two forms, as r²SCAN puts rutile above anatase, and hcp Co above bcc.", "In a wide-gap oxide of Ti, V, Nb, Ta, Mo or W, the gap in r²SCAN is typically 0 to 15% below the measured edge of absorption, by our tests."], "caution": "Some of these results are doubtful; see the notes after them.", "values": {"host_band_gap_eV": 6.23, "stable_charges": [2, 1, 0], "further_charges_may_be_stable": true, "transition_levels": [{"charges": "+2/+1", "above_valence_band_eV": 2.74, "below_conduction_band_eV": 3.5}, {"charges": "+1/0", "above_valence_band_eV": 3.75, "below_conduction_band_eV": 2.48}]}, "structure": {"cell": {"a": 12.681, "b": 6.315, "c": 10.621}, "sites": [["Mo", "4c", -0.0005, 0.25, 0.2231], ["Mo", "4c", 0.2498, 0.25, 0.4778], ["P", "4c", 0.0306, 0.25, 0.6883], ["P", "4c", 0.3436, 0.25, 0.9861], ["O", "4c", 0.046, 0.25, 0.0758], ["O", "4c", 0.107, 0.25, 0.5806], ["O", "4c", 0.112, 0.25, 0.3145], ["O", "4c", 0.3299, 0.25, 0.6019], ["O", "4c", 0.3363, 0.25, 0.3516], ["O", "4c", 0.4101, 0.25, 0.1006], ["O", "4c", 0.414, 0.25, 0.8633], ["O", "8d", 0.037, 0.0547, 0.7719], ["O", "8d", 0.2265, 0.5558, 0.4703]], "relaxed_in": "r²SCAN", "starting_structure": "a measured one from the Crystallography Open Database"}, "ground_state": {"method": "r²SCAN", "program": "our DFT code", "energy_above_hull_meV_per_atom": 17, "magnetic_order": "none"}, "notes_on_the_results": {"notes": ["As the Fermi level rises through the gap, the defect's charge goes from +2 to +1, then 0. (+2/+1) lies 2.74 eV above the valence-band top and 3.50 eV below the conduction-band bottom. (+1/0) lies 3.75 eV above the valence-band top and 2.48 eV below the conduction-band bottom. No negative state was found to be stable in the gap.", "At a charge of +2, one O atom nearby moves 1.4 Å, to lie between two empty sites, and then has 1 Mo at 1.65 Å. At a charge of +1, with one unpaired electron and 69% of the atoms' spin on two Mo, one O atom nearby moves 1.4 Å, to lie between two empty sites, and then has 1 Mo at 1.65 Å. At a charge of 0, with two unpaired electrons and 74% of the atoms' spin on two Mo, one O atom nearby moves 1.3 Å, to lie between two empty sites, and then has 1 Mo at 1.67 Å, while 2 other O atoms move 0.7 Å.", "Where a closed shell's last filled and first empty orbitals lay close in energy and were at least partly localised, our DFT code relaxed it in r²SCAN both without spin and as a triplet. For the charge of 0, where they lay 0.41 eV apart, the triplet lies 0.18 eV higher than the closed shell. Our DFT code then ran DD-RSH-CAM on both spins, each held at its own structure in r²SCAN. The higher spin's energy is VASP's for the closed shell plus our DFT code's difference, and its atoms' spins are our DFT code's, by Hirshfeld's partition. In DD-RSH-CAM the triplet at 0 is 0.95 eV lower than the closed shell, and takes its place. No state with opposed spins and no net moment was sought.", "At a charge of +2, DD-RSH-CAM leaves a force of 2.6 eV/Å, net of any in the perfect cell, on an atom, so that state might gain up to some tenths of an eV by relaxing.", "No run was made at a negative charge, since the search stops where PBEsol shows no level of the defect's own for more electrons, so such a state isn't ruled out.", "Each charge's spin was chosen at a k-point that splits degenerate levels, and in PBEsol unless another came close there or a triplet was run as above, so a higher one may be the true one. Only the nearest neighbours are listed, so longer bonds may be left out.", "The remaining notes are on the crystal's structure and ground state.", "The crystal lies 17 meV per atom above another structure of this formula, one built by analogy with a form of W₂P₂O₁₁, in space group Pnma too but with its atoms arranged differently."]}, "run_times": {"this_property": ["Our DFT code, r²SCAN DFPT permittivity and Born charges with their ground state (60 atoms, 12 k-points, further k-points of its own for the field's response): 41 s on 16 vCPUs (AMD EPYC).", "Our DFT code, RPA@r²SCAN dielectric matrix at one q-point with its ground state (60 atoms, 2 k-points, 3,548 empty bands, 100 eV screening cutoff): 8.5 min on 16 vCPUs (AMD EPYC).", "Our DFT code, DD-RSH-CAM single point (60 atoms, 12 k-points): 5.5 min on 32 vCPUs (AMD EPYC).", "Our DFT code, DD-RSH-CAM's screened stand-in single point with band energies (60 atoms, 12 k-points, bands at 2 k-points): 6.7 min on 32 vCPUs (AMD EPYC).", "Our DFT code, r²SCAN single point (60 atoms, 12 k-points): 30 s on 4 vCPUs (AMD EPYC).", "Our DFT code, HSE06 single point with band energies (60 atoms, 12 k-points, bands at 2 k-points): 5.6 min on 32 vCPUs (AMD EPYC).", "Our DFT code, r²SCAN single point with band energies (60 atoms, 45 k-points, bands at 4 k-points): 19 s on 16 vCPUs (AMD EPYC).", "Our DFT code, r²SCAN DFPT Γ-point phonons, permittivity and Born charges with their ground state (60 atoms, 12 k-points, further k-points of its own for the field's response): 3.7 min on 16 vCPUs (AMD EPYC).", "pydefect, finite-size charge corrections, 10 runs: 2 to 4 s each on 4 vCPUs (AMD EPYC), summing to 28 s.", "Our DFT code, r²SCAN relaxation of a supercell's atoms, to compare its spins, 2 runs (119 atoms, 1 k-point): 5.2 min (3 steps) and 14 min (spin-polarised, 4 steps) on 4 vCPUs (Intel Xeon).", "Our DFT code, DD-RSH-CAM single point of a supercell, to compare its spins, 2 runs (119 atoms, 1 k-point): 8.5 min and 44 min (spin-polarised) on 4 vCPUs (Intel Xeon).", "Its runs, timed or not, include those on the perfect crystal, and the semilocal search for the defect's structures."]}}